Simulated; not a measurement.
{"step": "As• + NH₃ → As–NH₂ + H", "site": "a dangling bond on As, backed by one Al, one Ga and one In", "place": "1.0 Å into the In₀.₅Ga₀.₅As from interface 2, the lower As-terminated (001) face of In₀.₅Ga₀.₅As under Al₂O₃", "stack": "Al₂O₃ on As-terminated In₀.₅Ga₀.₅As(001)", "series": ["a molecule that passivates one dangling bond and frees an H atom (at H107, a dangling bond on As, backed by one Al, one Ga and one In) in a stack of Al₂O₃ on As-terminated In₀.₅Ga₀.₅As(001), by the molecule", "the step X• + NH₃ → X–NH₂ + H (X is the site's own atom), at the dangling bonds in a stack of Al₂O₃ on As-terminated In₀.₅Ga₀.₅As(001)"], "model": "The clean cell has 247 atoms and is 11.8 × 11.7 Å in the plane. It repeats 20 Å of In₀.₅Ga₀.₅As and 12 Å of amorphous Al₂O₃, with no vacuum. The cell is a periodic stack of 20 Å of In₀.₅Ga₀.₅As(001), at its own r²SCAN lattice in the plane, and 12 Å of amorphous Al₂O₃, of about 3.2 g/cm³. The alloy is ordered, with In and Ga in alternate planes that are normal to the interface. The channel's two faces have 13 As–Al and 4 As–H bonds, and 4 As–As between their own atoms. The film has just enough oxygen to close every shell. The learned potentials NEP89 and PET-MAD melted the film and cooled it over about 110 ps, with restraints that kept the faces' chosen bonds, the layers and a small dipole, and kept it from crystallising. It was chosen from several such quenches for a clean gap and a weak field in the channel, in r²SCAN. r²SCAN made and undid 12 defects in it, to let it settle, and relaxed its atoms and its period. A real interface has many local structures, and this is only one model. Its faces' As was allowed to bond to the film's metal but not to O, which sets a large dipole. Seven As atoms there are threefold. In HSE06 the film's bands, and probably its defects' levels with them, lie 1.7 eV lower against the channel than on a cation-terminated (001) face, and the barrier for electrons is 1.1 eV in place of 2.8. Measured barriers are nearer the latter.", "method": "Plane-wave PAW DFT in our DFT code, with waves that fade out about a cutoff of 510 eV and end at 561, the one k-point (¼, ¼, ¼) and 0.01 eV of Gaussian smearing. A model of springs sketched routes for this step, with its possible partners and the sides from which they meet. PET-MAD and another learned potential followed those, and proposed 5 routes. The meta-GGA r²SCAN took a single point at each one's top, and relaxed the ends of each, with all atoms free in a fixed lattice. It ran a climbing-image nudged elastic band of five inner images on 1 of them. The screened hybrid HSE06 then relaxed that route's ends and band again. The values in the double range-separated hybrid HISS and the long-range corrected hybrid LC-ωPBE are single points on HSE06's structures. The values in r²SCAN+rVV10 and the GGA RPBE are single points on r²SCAN's structures. The periodic images of each stage's fitted dipole are removed by this study's own model of layered dielectrics. Every functional's start, top and end were solved with a search for lower electronic states. This is one step at one site of one model, and another mechanism can be lower. The energies have no vibrations, tunnelling or temperature.", "known_errors": "Against 10 measured activation energies of H₂'s reaction with dangling bonds and of the H's loss, with zero-point terms, HSE06 was 0.35 eV off on average (16% of their size). That missed our marks, but beat predicting no change between like cases. The others' mean misses were: HISS 0.36 eV (17%), r²SCAN 0.39 eV (18%). At the Si and Ge of a channel, its barriers counted from H₂ in the gas were on average 0.33 eV too low (21%), and its energies to free an H atom 0.48 eV too high (18%). Some of the measured barriers count from H₂ dissolved in the oxide, which could move that first error by 0.1 eV (6%) either way. Those are all in Si, SiGe, SiC or SiO₂, and no other material's, passivant's or step's energy was checked. In 162 cases drawn at random, a wider search from another seed found a top over 0.1 eV lower in r²SCAN for 11, by up to 1.05 eV (65% of its barrier). In 124 cases, VASP's r²SCAN barrier on the same structures differed by 0.01 eV on average (0.9%). A site alone was relaxed once from the clean stack's structure, with no search for lower forms. ", "notes": ["In HSE06 and r²SCAN the step between the relaxed ends differs from its name, as As2–N248 is bonded at both ends.", "In HSE06 and r²SCAN the H that is given off ends bonded to As4, and not as a free atom."], "conventions": "The reaction energy is the end's less the start's. Each is this route's own local minimum, with the reactants or the products side by side, and their lowest form can lie well under it. Atoms keep their numbers in the clean stack, but for added ones and the site's own H, which follow those, and z runs across the layers. Each near atom is given in one periodic image, so a bond may cross the cell's edge. An IAO charge is an atom's charge in our DFT code's intrinsic atomic orbitals.", "bonds_in_HSE06": {"broken": ["N248–H251"], "formed": ["As4–H251", "In15–N248"]}, "reverse_barrier_eV": {"HSE06": 1.38, "HISS": 1.54, "LC-ωPBE": 1.7, "r²SCAN": 1.34, "r²SCAN+rVV10": 1.33, "RPBE": 1.22}, "agreement_of_the_functionals": {"spread_of_the_barrier": "0.18 eV, or 17% of HSE06's barrier", "all_give_the_reaction_energy_one_sign": true}, "paths": {"HSE06": {"distance_along_it_angstrom": [0.0, 0.79, 1.58, 2.33, 3.2, 4.03, 4.82], "uncorrected_energy_eV": [0.0, 0.06, 0.21, 1.07, 0.4, -0.14, -0.31], "lengths_angstrom": {"As4–H251": [3.06, 2.76, 2.47, 1.71, 1.52, 1.51, 1.51], "In15–N248": [3.4, 3.27, 3.15, 3.06, 2.99, 2.76, 2.51], "N248–H251": [1.02, 1.03, 1.04, 1.55, 2.41, 3.18, 3.73]}}, "r²SCAN": {"distance_along_it_angstrom": [0.0, 1.24, 1.49, 2.24, 3.2, 4.34, 5.05], "uncorrected_energy_eV": [0.0, 0.14, 0.19, 0.97, 0.28, -0.29, -0.37], "lengths_angstrom": {"As4–H251": [3.06, 2.59, 2.49, 1.72, 1.52, 1.51, 1.51], "In15–N248": [3.39, 3.2, 3.17, 3.07, 2.97, 2.73, 2.5], "N248–H251": [1.02, 1.03, 1.04, 1.56, 2.49, 3.54, 3.73]}}}, "hydrogen's_vibrations_in_r²SCAN": {"moving_atoms_with_all_others_held": ["H251"], "harmonic_modes_per_cm": {"start": [1024, 1178, 3254], "top": ["944i", 996, 1050], "end": [574, 587, 2185]}, "zero_point_energy_to_add_eV": {"barrier": {"H": -0.211, "D": -0.15}, "reverse_barrier": {"H": -0.081, "D": -0.057}, "reaction_energy": {"H": -0.131, "D": -0.093}}}, "electrons_in_HSE06": {"gap of In₀.₅Ga₀.₅As, eV": 0.52, "start": {"iao_charges": {"N248": -0.59, "H249": 0.32, "H250": 0.32, "H251": 0.32, "As2": 0.09}, "hirshfeld_spins": {"As5": 0.26, "As2": 0.12, "Al115": 0.12, "In13": 0.11}, "localised orbitals over the valence edge of In₀.₅Ga₀.₅As": [{"eV": 0.03, "spin": "up", "filling": 1.0, "largest_shares": {"As5": 0.19, "As2": 0.11, "Al115": 0.1, "In13": 0.09}}, {"eV": 0.78, "spin": "down", "filling": 0.0, "largest_shares": {"As5": 0.18, "As2": 0.1, "In13": 0.09, "Al115": 0.08}}]}, "top": {"iao_charges": {"N248": -0.69, "H249": 0.29, "H250": 0.3, "H251": 0.15, "As2": 0.14}, "hirshfeld_spins": {"As5": 0.28, "As2": 0.14, "Al115": 0.12, "In13": 0.09}, "localised orbitals over the valence edge of In₀.₅Ga₀.₅As": [{"eV": 0.25, "spin": "up", "filling": 1.0, "largest_shares": {"As5": 0.22, "As2": 0.14, "Al115": 0.11, "In13": 0.08}}, {"eV": 1.03, "spin": "down", "filling": 0.0, "largest_shares": {"As5": 0.18, "As2": 0.1, "In13": 0.07, "Al115": 0.07}}]}, "end": {"iao_charges": {"N248": -0.73, "H249": 0.28, "H250": 0.28, "H251": 0.01, "As2": 0.14}, "hirshfeld_spins": {"As5": 0.3, "As2": 0.14, "Al115": 0.11, "In13": 0.1}, "localised orbitals over the valence edge of In₀.₅Ga₀.₅As": [{"eV": 0.23, "spin": "up", "filling": 1.0, "largest_shares": {"As5": 0.23, "As2": 0.14, "Al115": 0.1, "In13": 0.08}}, {"eV": 1.02, "spin": "down", "filling": 0.0, "largest_shares": {"As5": 0.19, "As2": 0.1, "In13": 0.08, "Al115": 0.07}}]}}, "ends_in_HSE06": {"start": [{"atom": "N248", "bonds_angstrom": {"H249": 1.017, "H251": 1.019, "H250": 1.025, "As2": 2.002}, "bond_angles_degrees": [108.3, 108.3, 108.4, 109.4, 109.9, 112.6]}, {"atom": "H249", "bonds_angstrom": {"N248": 1.017}}, {"atom": "H250", "bonds_angstrom": {"N248": 1.025}}, {"atom": "H251", "bonds_angstrom": {"N248": 1.019}}, {"atom": "As2", "bonds_angstrom": {"N248": 2.002, "Ga12": 2.509, "Al188": 2.562}, "bond_angles_degrees": [86.7, 89.6, 122.7]}], "end": [{"atom": "N248", "bonds_angstrom": {"H249": 1.014, "H250": 1.022, "As2": 1.933, "In15": 2.508}, "bond_angles_degrees": [94.8, 104.1, 104.6, 106.3, 107.5, 135.6]}, {"atom": "H249", "bonds_angstrom": {"N248": 1.014}}, {"atom": "H250", "bonds_angstrom": {"N248": 1.022}}, {"atom": "H251", "bonds_angstrom": {"As4": 1.507}}, {"atom": "As2", "bonds_angstrom": {"N248": 1.933, "Ga12": 2.446, "Al188": 2.541}, "bond_angles_degrees": [92.5, 99.3, 128.3]}]}, "near_atoms_in_HSE06_angstrom": {"start": {"H251": [0.92, -0.96, 0.1], "N248": [1.25, -1.92, 0.06], "As4": [-0.66, 1.66, 0.23], "H250": [1.7, -2.14, 0.96], "H249": [1.92, -2.03, -0.69], "In15": [1.68, 1.24, 1.26], "As20": [0.04, -0.48, 2.77], "As2": [-0.32, -3.1, -0.31], "Ga12": [-1.61, -1.94, 1.5], "Al218": [-0.66, 2.12, -2.09], "O163": [0.06, -0.6, -3.42], "Al188": [-0.22, -2.22, -2.72], "As3": [-3.58, -1.22, 0.09], "Al152": [1.45, 0.47, -3.62], "As7": [3.97, 0.08, -0.07], "O231": [-2.11, -1.85, -3.0], "O175": [1.62, -2.96, -2.44], "O176": [2.83, -0.56, -3.2], "Ga10": [-1.48, 3.79, 1.24], "In11": [-4.28, 0.88, 1.53], "As19": [-2.74, 2.43, 2.92], "In31": [1.57, -2.01, 4.25], "Al142": [3.0, -2.29, -3.3], "In13": [1.84, -5.09, 0.97], "As21": [3.18, -3.39, 2.64], "Al111": [4.7, -0.28, -2.53], "Al115": [1.74, -4.71, -1.87], "Ga16": [4.84, -1.8, 1.51], "O227": [4.71, -2.23, -2.88], "O177": [-1.93, -5.02, -3.06], "O127": [0.66, -5.8, -2.78]}, "top, those over 0.1 Å from the start": {"H251": [0.0, 0.0, 0.0], "N248": [0.86, -1.29, -0.13], "As4": [-0.47, 1.64, 0.16], "H250": [1.4, -1.36, 0.73], "H249": [1.54, -1.21, -0.88], "In15": [1.81, 1.22, 1.34], "As2": [-0.24, -2.87, -0.26], "Ga10": [-1.55, 3.77, 1.38], "In13": [1.74, -4.89, 0.9]}, "end, those over 0.1 Å from the start": {"H251": [-1.39, 0.96, 0.56], "N248": [1.37, -1.51, 0.1], "As4": [-0.38, 2.03, 0.22], "H250": [2.03, -2.0, 0.7], "H249": [1.87, -1.41, -0.78], "In15": [1.67, 0.71, 1.22], "As20": [-0.08, -0.48, 2.89], "As2": [-0.1, -2.72, -0.2], "As7": [4.07, 0.07, -0.1], "Ga10": [-1.55, 3.96, 1.38], "In13": [1.69, -4.91, 0.91]}}, "other_routes_in_r²SCAN": ["Its end relaxed to quite another structure."], "run_times": ["r²SCAN relaxation in our DFT code (247 atoms): 162 s on 16 vCPUs (AMD EPYC).", "r²SCAN single point with a search for lower states in our DFT code, 2 runs (246 to 247 atoms): 108 to 172 s each on 32 vCPUs (AMD EPYC).", "sketches of the reaction's routes from a model of springs: 5 s on 2 vCPUs (AMD EPYC).", "searches for saddles and their ends with a learned potential, and not DFT (250 atoms): 136 s on one shared H100.", "r²SCAN single point in our DFT code, 5 runs (250 atoms): 222 to 398 s each on 16 vCPUs (AMD EPYC 9755, Intel Xeon).", "r²SCAN relaxation of a reaction's end in our DFT code, 5 runs (246 to 250 atoms): 460 to 3,552 s each on 16 vCPUs (AMD EPYC, Intel Xeon).", "search of the reaction's routes with the learned potential PET-MAD (250 atoms): 1,183 s on 16 vCPUs (AMD EPYC).", "r²SCAN relaxation of a reaction's end in our DFT code, 6 runs (250 atoms): 22 to 59 s each on one H100.", "r²SCAN elastic band in our DFT code (250 atoms): 109 s on one H100.", "r²SCAN single point with a search for lower states in our DFT code, 3 runs (250 atoms): 19 to 22 s each on one H100.", "HSE06 relaxation in our DFT code (247 atoms): 280 s on 32 vCPUs (AMD EPYC).", "HSE06 single point with a search for lower states in our DFT code, 2 runs (246 to 247 atoms): 54 to 66 s each on one H200.", "HSE06 relaxation of a reaction's end in our DFT code, 2 runs (250 atoms): 30 to 50 s each on one H100.", "HSE06 elastic band in our DFT code (250 atoms): 284 s on one H100.", "HSE06 single point with a search for lower states in our DFT code, 3 runs (250 atoms): 58 to 71 s each on one H100.", "HSE06 relaxation of a reaction's end in our DFT code (246 atoms): 78 s on one H200.", "HISS single point with a search for lower states in our DFT code, 3 runs (250 atoms): 68 to 82 s each on one H100.", "HISS single point with a search for lower states in our DFT code, 2 runs (246 to 247 atoms): 81 to 89 s each on one H200.", "RPBE single point with a search for lower states in our DFT code, 3 runs (250 atoms): 18 to 22 s each on one H100.", "RPBE single point with a search for lower states in our DFT code, 2 runs (246 to 247 atoms): 78 to 142 s each on 32 vCPUs (AMD EPYC).", "r²SCAN+rVV10 single point with a search for lower states in our DFT code, 3 runs (250 atoms): 19 to 22 s each on one H100.", "r²SCAN+rVV10 single point with a search for lower states in our DFT code, 2 runs (246 to 247 atoms): 88 to 185 s each on 32 vCPUs (AMD EPYC).", "LC-ωPBE single point with a search for lower states in our DFT code, 3 runs (250 atoms): 168 to 183 s each on one H100.", "LC-ωPBE single point with a search for lower states in our DFT code, 2 runs (246 to 247 atoms): 117 to 198 s each on one H200.", "r²SCAN displacements of hydrogen in our DFT code, 3 runs (250 atoms): 477 to 951 s each on 16 vCPUs (AMD EPYC, Intel Xeon)."]}